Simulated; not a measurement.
{"formula": "Bi2Te2Se", "space_group": "R-3m", "property": "point defect", "of": {"defect": "interstitial Te"}, "method": {"name": "r²SCAN+rVV10 supercell at one k-point, searched from several starting structures in PBEsol, corrected for its size, and set against HSE06's band edges", "program": "VASP 6.6.1, with our DFT code for the band edges and the permittivity, and pydefect 0.10.1 for the correction", "known_error": "This sort of defect wasn't checked systematically, but donors' levels deeper than 0.1 eV were 0.4 eV from measured ones on average, and anion vacancies' 0.6 eV; formation energies were 0.5 eV off for Schottky and Frenkel pairs, nearly all in halides, and a like calculation of neutral oxygen vacancies was 0.8 eV off."}, "notes": ["Charges from +4 to −2 were calculated, in a supercell of 50 atoms whose images lie 11.4 Å apart. There, at one mean-value k-point, away from Γ, VASP relaxed 34 defect structures with PBEsol, and then, with r²SCAN+rVV10, the best at each charge that the defect held. A relaxation stops, often at its first step in the second functional, once it is predicted to gain under 4 meV more in the first or 8 meV in the second, and that gain is counted. One that runs out of steps may have up to 50 meV left. The size correction (after Kumagai and Oba) uses a static permittivity of 18 to 83 by axis.", "Each charge's spin was chosen in PBEsol, at a k-point that splits degenerate levels, so a higher one may be the true one. Only its likeliest places were calculated, so a lower one may have been missed. Only the nearest neighbours are listed, so longer bonds may be left out.", "The remaining notes are on the crystal's structure and ground state.", "The ground state's two gaps alone don't show whether spin–orbit coupling has inverted the bands.", "Without spin–orbit coupling, the gap in r²SCAN+rVV10 of a compound of Pb, Bi or Po can be far wider than the real one, as it is in PbTe and Bi₂Te₃.", "With spin–orbit coupling a gap in r²SCAN+rVV10 is usually too narrow, unless the bands are inverted, so it needn't be nearer the real one than the gap without."], "caution": "Some of these results are doubtful; see the notes after them.", "structure": {"cell": {"a": 4.303, "c": 30.935}, "sites": [["Bi", "6c", 0, 0, 0.3931], ["Te", "6c", 0, 0, 0.2168], ["Se", "3a", 0, 0, 0]], "relaxed_in": "r²SCAN+rVV10", "starting_structure": "a calculated one from the Materials Project"}, "values": {"host_band_gap_eV": 0.71, "stable_charges": null, "transition_levels": [{"charges": "+4/+2", "above_valence_band_eV": null, "below_conduction_band_eV": null}, {"charges": "+2/+1", "above_valence_band_eV": null, "below_conduction_band_eV": null}, {"charges": "+1/0", "above_valence_band_eV": 0.43, "below_conduction_band_eV": 0.27}], "formation_energy_with_fermi_level_at_valence_band_top_eV": {"+4": 0.49, "+3": 1.14, "+2": null, "+1": 1.65, "0": 2.08}, "formation_energy_with_fermi_level_in_mid_gap_eV": null, "growth_for_these_energies": {"favours_the_defect": "most", "chemical_potentials_from_elements_at_0_K_eV": {"Te": 0.0}, "in_equilibrium_with": ["elemental Te"]}, "opposite_growth": {"chemical_potentials_from_elements_at_0_K_eV": {"Te": -0.5}, "in_equilibrium_with": ["elemental Bi", "solid Bi₂Se₃ from the Materials Project"], "adds_to_formation_energy_eV": 0.5}, "unpaired_electrons": {"+4": 0, "+2": 0, "+1": 1, "0": 0}}, "ground_state": {"method": "r²SCAN+rVV10", "program": "our DFT code", "energy_above_hull_meV_per_atom": 0, "magnetic_order": "none"}, "notes_on_the_results": {"notes": ["Aligned by the mean electrostatic potential, HSE06's valence-band top lies 0.15 eV below r²SCAN+rVV10's, and its conduction-band bottom 0.04 eV above r²SCAN+rVV10's, whose gap is 0.51 eV with the supercell's settings. These values leave out spin–orbit coupling, which narrows the ground state's gap by 0.31 eV. Unless it is said below, a deep level stays put while those edges move, so its depth changes by that edge's shift.", "At a charge of 0, it has 3 Te at 2.75 to 3.31 Å and 1 Bi at 2.90 Å, and one Te atom has moved 1.4 Å away from it. At a charge of +1, with one unpaired electron and 39% of the atoms' spin on one Te, it has 1 Te at 2.69 Å and 1 Bi at 2.95 Å, and one Te atom has moved 1.1 Å away from it. At a charge of +4, it has 6 Te at 3.00 Å and 2 Bi at 3.64 Å.", "The following capture's numbers are only for information, and aren't settled, since the energy of one of its two charges isn't. At a charge of +2 the defect can capture an electron from the conduction-band bottom, which frees 0.42 eV. The atoms then move, by 6.6 amu^½ Å in mass-weighted distance, and give 0.26 eV to phonons, so the emission peaks at 0.16 eV. Of that relaxation, 0.04 eV is the correction for the cell's size, mostly for the ions' polarisation beyond it. The motion and its forces are only those within the cell. By the forces that set off that motion, the phonons' mean energy is 12 meV, and so the Huang–Rhys factor is 23. That makes the band 0.13 eV wide at half its height in the cold, and 0.28 eV at 300 K. The two states' parabolas cross 0.02 eV up, which is the classical barrier to capture without light. Any error in HSE06's gap passes into these energies. This capture is at the level (+2/+1), 0.28 eV above the valence-band top and 0.42 eV below the conduction-band bottom. That isn't among the levels above, since the state at a charge of +2 misses being stable by 0.11 eV where it comes nearest. In that state, it has 4 Te at 2.73 to 3.29 Å and 1 Bi at 3.02 Å, and one Te atom has moved 1.0 Å away from it.", "Not every starting structure settled in the search for a distortion that traps an electron at a charge of +2, so a lower state at a charge of +1 may have been missed.", "The closed shell at a charge of +2 came out unstable beside a stable open one, from whose structure it wasn't started. So a lower form or spin of it may have been missed, and its energy and levels aren't settled. That charge may be the lowest in mid-gap, so the energy there isn't settled.", "These numbers aren't settled, and are only for information. The charges that came out stable are +4, +1 and 0. With the Fermi level at the valence-band top, the formation energy came out at 1.37 eV at a charge of +2. Counted from the valence-band top, the runs put the level (+4/+1) at 0.39 eV. In mid-gap the formation energy came out at 1.90 eV.", "With the Fermi level at the valence-band top, the formation energy is 4.11 eV at a charge of −1 and 5.04 eV at −2. By these runs those charges are never stable, and in a larger cell the defect may not keep them."]}, "run_times": {"this_property": ["Our DFT code, r²SCAN single point, 2 runs (5 atoms): 3 s (64 k-points) and 4 s (338 k-points) on 4 vCPUs (AMD EPYC).", "Our DFT code, r²SCAN single point with band energies, 3 runs (5 atoms): from 6 s (147 k-points, bands at 3 k-points) to 7 s (147 k-points, bands at 88 k-points) on 4 vCPUs (AMD EPYC), summing to 19 s.", "Our DFT code, HSE06 single point with band energies (5 atoms, 100 k-points, bands at 4 k-points): 6.5 min on 16 vCPUs (AMD EPYC).", "Our DFT code, r²SCAN DFPT Γ-point phonons, permittivity and Born charges with their ground state (5 atoms, 338 k-points, further k-points of its own for the field's response): 79 s on 16 vCPUs (AMD EPYC).", "pydefect, finite-size charge corrections, 33 runs: 2 to 4 s each on 4 vCPUs, summing to 94 s.", "Its runs, timed or not, include those on the perfect crystal, and any on an element, but not those behind its hull of competing phases."]}}